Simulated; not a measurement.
{"material": "La(001) on TiN(110) (rock salt structure)", "family": "metal films on conducting carbides and nitrides", "design": {"metal": "La(001)", "substrate": "TiN(110)"}, "interface": "La(001) on TiN(110) (rock salt structure)", "metal_structure": "fcc", "model": "A clean film on a clean face, at 0 K. It is strained to a common cell with at least six of its atoms to a layer, and never to a smaller one or a multiple of that, even where the two lattices match, so it usually meets the face at many different sites. The work of adhesion is the work to part them, or twice the metal's surface energy if that is less. The contact angle follows from it by the Young–Dupré equation.", "method": "r²SCAN+rVV10 with PAW at 450 eV, in the DFT code. The learned potential PET-MAD searched for the face's reconstruction and the film's placing, and DFT relaxed the lowest that it found, with the ceramic's lower half held and the film's outer layers rigid. There is no dipole correction. Each material's crystal and surface energy, and an insulator's band edges, were calculated once beforehand, and aren't among this design's timed runs.", "check_against_measurements": {"summary": "The work of adhesion was compared with published wetting, mostly read at second hand (Samsonov 1980, Xiao 1996, Nicholas 1998, Frage 2002, and others). Nearly all is of liquid drops, whose works were divided by 0.78, the median ratio of the liquids' measured tensions to the calculated surface energies. Only six pairs on these crystals were scored, too few for a verdict. Changes between Ag, Cu, Co and Ni on TiN were 0.89 J/m² off, against 1.68 for predicting none. The one change of substrate was 2.7 J/m² off, against a single doubtful angle for Co on ZrN, so the least change is supported only for a change of metal. On TiN and TiC, Ag, Cu, Co and Sn came out 0.5 to 1.2 J/m² too high. Pairs that reacted in the laboratory or were disputed were left out, though some are allowed here, such as Co on TiC. The angle was not scored, and the height is unchecked. Those six are all on the rock salt structure. Two that were found later, Cu on Mo₂C and Ag on Ti₂SnC, were missed by 0.1 and 0.2 J/m². The second was calculated to wet fully, so its value is just twice silver's surface energy. The other structures are unchecked, as are films of Sb, Bi and compounds.", "properties": {"work of adhesion": {"bar": "missed, with an error in a change of 1.30 J/m² where at most 0.45 was allowed, on 4 independent changes where 8 were needed", "least_change_taken_as_resolved": "1.5 J/m²"}}}, "caution": "Some of these results are doubtful; see the notes after them.", "work_of_adhesion_J_per_m2": 1.68, "work_to_part_J_per_m2": 2.99, "work_to_part_before_sides_relax_J_per_m2": 3.67, "work_to_part_by_PET_MAD_J_per_m2": 2.68, "given_back_as_sides_relax_J_per_m2": {"film": 0.57, "ceramic": 0.1}, "contact_angle_degrees": 0, "metal_surface_energy_J_per_m2": 0.84, "ceramic_surface_energy_mean_of_both_faces_J_per_m2": 3.23, "first_layer_above_highest_ceramic_atom_angstrom": 2.02, "first_layer_to_nearest_ceramic_atom": {"La–Ti": {"least_angstrom": 3.09, "mean_angstrom": 3.22, "film_atoms": 8, "film_atoms_near_the_least": 8, "near_means_within_angstrom": 0.35}, "La–N": {"least_angstrom": 2.33, "mean_angstrom": 2.44, "film_atoms": 8, "film_atoms_near_the_least": 8, "near_means_within_angstrom": 0.35}}, "in_the_top_angstrom_of_a_cell_of_the_bare_face": "1 N and 1 Ti", "area_angstrom2": 113.6, "film_principal_strains": [0.0493, -0.0107], "angle_as_laid_between_film_shortest_in_plane_bond_and_face_shortest_repeat_degrees": 8.0, "k_mesh": [5, 1, 1], "structure_relaxed_by_PET_MAD": {"cell_angstrom": [[2.988, 4.225, 0.0], [-17.926, 12.675, 0.0], [0.0, 0.0, 28.866]], "elements": ["Ti", "Ti", "Ti", "Ti", "Ti", "Ti", "Ti", "Ti", "Ti", "N", "N", "N", "N", "N", "N", "N", "N", "N", "Ti", "Ti", "Ti", "Ti", "Ti", "Ti", "Ti", "Ti", "Ti", "N", "N", "N", "N", "N", "N", "N", "N", "N", "Ti", "Ti", "Ti", "Ti", "Ti", "Ti", "Ti", "Ti", "Ti", "N", "N", "N", "N", "N", "N", "N", "N", "N", "Ti", "Ti", "Ti", "Ti", "Ti", "Ti", "Ti", "Ti", "Ti", "N", "N", "N", "N", "N", "N", "N", "N", "N", "Ti", "Ti", "Ti", "Ti", "Ti", "Ti", "Ti", "Ti", "Ti", "N", "N", "N", "N", "N", "N", "N", "N", "N", "Ti", "Ti", "Ti", "Ti", "Ti", "Ti", "Ti", "Ti", "Ti", "N", "N", "N", "N", "N", "N", "N", "N", "N", "La", "La", "La", "La", "La", "La", "La", "La", "La", "La", "La", "La", "La", "La", "La", "La", "La", "La", "La", "La", "La", "La", "La", "La", "La", "La", "La", "La", "La", "La", "La", "La"], "positions_angstrom": [[-13.444, 14.787, 5.639], [-10.457, 10.562, 5.639], [-13.444, 10.562, 5.639], [-7.469, 10.562, 5.639], [-4.482, 6.337, 5.639], [-7.469, 6.337, 5.639], [-1.494, 6.337, 5.639], [-16.432, 14.787, 5.639], [-1.494, 2.112, 5.639], [-13.445, 12.676, 5.5], [-10.457, 8.451, 5.5], [-10.457, 12.676, 5.5], [-7.469, 8.451, 5.5], [-4.482, 4.226, 5.5], [-4.482, 8.451, 5.5], [-1.494, 4.226, 5.5], [-16.432, 12.676, 5.5], [1.494, 4.226, 5.5], [-14.939, 12.675, 6.86], [-8.964, 12.675, 6.86], [-11.951, 12.675, 6.86], [-8.964, 8.45, 6.86], [-2.988, 8.45, 6.86], [-5.976, 8.45, 6.86], [-2.988, 4.225, 6.86], [2.987, 4.225, 6.86], [-0.001, 4.225, 6.86], [-14.938, 14.788, 6.949], [-11.951, 10.563, 6.949], [-11.951, 14.788, 6.949], [-8.963, 10.563, 6.949], [-5.975, 6.338, 6.949], [-5.975, 10.563, 6.949], [-2.988, 6.338, 6.949], [-0.0, 2.112, 6.949], [-0.0, 6.338, 6.949], [-13.444, 14.788, 8.447], [-10.457, 10.563, 8.447], [-13.444, 10.563, 8.447], [-7.469, 10.563, 8.447], [-4.482, 6.338, 8.447], [-7.469, 6.338, 8.447], [-1.494, 6.338, 8.447], [1.494, 2.113, 8.447], [-1.494, 2.113, 8.447], [-13.444, 12.675, 8.447], [-10.457, 8.45, 8.447], [-10.457, 12.675, 8.447], [-7.469, 8.45, 8.447], [-4.482, 4.225, 8.447], [-4.482, 8.45, 8.447], [-1.494, 4.225, 8.447], [-16.432, 12.675, 8.447], [1.494, 4.225, 8.447], [-14.942, 12.669, 9.97], [-11.953, 8.456, 9.944], [-11.954, 12.674, 9.964], [-8.963, 8.452, 9.926], [-5.978, 4.232, 9.962], [-5.975, 8.449, 9.948], [-2.991, 4.234, 9.961], [-0.007, -0.008, 9.961], [-0.001, 4.226, 9.963], [-14.935, 14.777, 9.972], [-11.961, 10.564, 9.957], [-14.939, 10.556, 9.976], [-8.969, 10.566, 9.934], [-5.965, 6.341, 9.957], [-8.95, 6.337, 9.936], [-2.992, 6.347, 9.964], [0.003, 2.109, 9.96], [-2.994, 2.121, 9.957], [-13.445, 14.753, 11.545], [-10.477, 10.559, 11.489], [-13.451, 10.549, 11.536], [-7.467, 10.565, 11.473], [-4.484, 6.361, 11.532], [-7.447, 6.346, 11.496], [-1.521, 6.368, 11.513], [1.497, 2.104, 11.533], [-1.499, 2.112, 11.539], [-13.439, 12.652, 11.467], [-10.448, 8.447, 11.414], [-10.448, 12.67, 11.449], [-7.472, 8.455, 11.417], [-4.485, 4.251, 11.459], [-4.489, 8.459, 11.451], [-1.492, 4.236, 11.46], [-16.436, 12.647, 11.458], [1.48, 4.221, 11.462], [-14.948, 12.634, 12.867], [-8.933, 12.666, 12.804], [-11.923, 12.631, 12.865], [-8.959, 8.452, 12.753], [-3.005, 8.495, 12.862], [-5.997, 8.462, 12.816], [-2.977, 4.264, 12.844], [-14.943, 16.862, 12.821], [-0.021, 4.253, 12.845], [-14.974, 14.76, 13.008], [-11.891, 10.547, 12.999], [-14.925, 10.535, 13.016], [-8.931, 10.56, 12.88], [-6.021, 6.358, 13.018], [-8.993, 6.341, 12.888], [-2.985, 6.372, 12.994], [-0.038, 2.091, 12.953], [-2.982, 2.127, 12.912], [-13.506, 14.609, 15.009], [-10.289, 14.635, 15.023], [-19.167, 16.368, 15.908], [-13.761, 18.666, 15.014], [-22.453, 19.097, 15.018], [-19.209, 19.324, 14.978], [-27.763, 23.157, 15.032], [-22.944, 23.318, 15.01], [-12.146, 16.001, 18.137], [-11.48, 12.135, 18.05], [-16.685, 18.458, 18.075], [-15.89, 15.235, 18.175], [-21.4, 21.739, 18.108], [-20.657, 17.921, 18.228], [-25.733, 25.132, 17.996], [-25.014, 21.395, 17.994], [-13.776, 13.497, 20.751], [-10.042, 14.025, 20.751], [-18.258, 16.666, 20.751], [-14.523, 17.194, 20.751], [-22.739, 19.835, 20.751], [-19.005, 20.363, 20.751], [-27.221, 23.004, 20.751], [-23.486, 23.532, 20.751], [-12.282, 15.61, 23.366], [-11.536, 11.912, 23.366], [-16.764, 18.778, 23.366], [-16.017, 15.081, 23.366], [-21.245, 21.947, 23.366], [-20.498, 18.25, 23.366], [-25.727, 25.116, 23.366], [-24.98, 21.419, 23.366]]}, "structure_relaxed_by_DFT": {"cell_angstrom": [[2.988, 4.225, 0.0], [-17.926, 12.675, 0.0], [0.0, 0.0, 28.866]], "elements": ["Ti", "Ti", "Ti", "Ti", "Ti", "Ti", "Ti", "Ti", "Ti", "N", "N", "N", "N", "N", "N", "N", "N", "N", "Ti", "Ti", "Ti", "Ti", "Ti", "Ti", "Ti", "Ti", "Ti", "N", "N", "N", "N", "N", "N", "N", "N", "N", "Ti", "Ti", "Ti", "Ti", "Ti", "Ti", "Ti", "Ti", "Ti", "N", "N", "N", "N", "N", "N", "N", "N", "N", "Ti", "Ti", "Ti", "Ti", "Ti", "Ti", "Ti", "Ti", "Ti", "N", "N", "N", "N", "N", "N", "N", "N", "N", "Ti", "Ti", "Ti", "Ti", "Ti", "Ti", "Ti", "Ti", "Ti", "N", "N", "N", "N", "N", "N", "N", "N", "N", "Ti", "Ti", "Ti", "Ti", "Ti", "Ti", "Ti", "Ti", "Ti", "N", "N", "N", "N", "N", "N", "N", "N", "N", "La", "La", "La", "La", "La", "La", "La", "La", "La", "La", "La", "La", "La", "La", "La", "La", "La", "La", "La", "La", "La", "La", "La", "La", "La", "La", "La", "La", "La", "La", "La", "La"], "positions_angstrom": [[-13.444, 14.787, 5.639], [-10.457, 10.562, 5.639], [-13.444, 10.562, 5.639], [-7.469, 10.562, 5.639], [-4.482, 6.337, 5.639], [-7.469, 6.337, 5.639], [-1.494, 6.337, 5.639], [-16.432, 14.787, 5.639], [-1.494, 2.112, 5.639], [-13.445, 12.676, 5.5], [-10.457, 8.451, 5.5], [-10.457, 12.676, 5.5], [-7.469, 8.451, 5.5], [-4.482, 4.226, 5.5], [-4.482, 8.451, 5.5], [-1.494, 4.226, 5.5], [-16.432, 12.676, 5.5], [1.494, 4.226, 5.5], [-14.939, 12.675, 6.86], [-8.964, 12.675, 6.86], [-11.951, 12.675, 6.86], [-8.964, 8.45, 6.86], [-2.988, 8.45, 6.86], [-5.976, 8.45, 6.86], [-2.988, 4.225, 6.86], [2.987, 4.225, 6.86], [-0.001, 4.225, 6.86], [-14.938, 14.788, 6.949], [-11.951, 10.563, 6.949], [-11.951, 14.788, 6.949], [-8.963, 10.563, 6.949], [-5.975, 6.338, 6.949], [-5.975, 10.563, 6.949], [-2.988, 6.338, 6.949], [-0.0, 2.112, 6.949], [-0.0, 6.338, 6.949], [-13.444, 14.788, 8.447], [-10.457, 10.563, 8.447], [-13.444, 10.563, 8.447], [-7.469, 10.563, 8.447], [-4.482, 6.338, 8.447], [-7.469, 6.338, 8.447], [-1.494, 6.338, 8.447], [1.494, 2.113, 8.447], [-1.494, 2.113, 8.447], [-13.444, 12.675, 8.447], [-10.457, 8.45, 8.447], [-10.457, 12.675, 8.447], [-7.469, 8.45, 8.447], [-4.482, 4.225, 8.447], [-4.482, 8.45, 8.447], [-1.494, 4.225, 8.447], [-16.432, 12.675, 8.447], [1.494, 4.225, 8.447], [-14.936, 12.67, 9.968], [-11.946, 8.452, 9.961], [-11.942, 12.673, 9.975], [-8.962, 8.45, 9.945], [-5.983, 4.228, 9.975], [-5.98, 8.447, 9.958], [-2.988, 4.232, 9.968], [-0.007, -0.003, 9.976], [0.009, 4.231, 9.976], [-14.936, 14.782, 9.964], [-11.95, 10.561, 9.943], [-14.932, 10.556, 9.96], [-8.966, 10.563, 9.928], [-5.976, 6.338, 9.941], [-8.961, 6.336, 9.926], [-2.992, 6.344, 9.959], [0.0, 2.114, 9.966], [-2.989, 2.121, 9.965], [-13.433, 14.757, 11.519], [-10.455, 10.569, 11.471], [-13.436, 10.548, 11.508], [-7.47, 10.56, 11.459], [-4.488, 6.352, 11.504], [-7.471, 6.328, 11.467], [-1.503, 6.372, 11.516], [1.494, 2.093, 11.529], [-1.49, 2.14, 11.532], [-13.418, 12.653, 11.456], [-10.445, 8.447, 11.402], [-10.43, 12.67, 11.442], [-7.48, 8.45, 11.4], [-4.507, 4.248, 11.455], [-4.507, 8.454, 11.438], [-1.493, 4.251, 11.456], [-16.431, 12.655, 11.455], [1.495, 4.229, 11.452], [-14.917, 12.631, 12.824], [-8.909, 12.674, 12.788], [-11.89, 12.626, 12.839], [-8.961, 8.444, 12.741], [-3.048, 8.498, 12.837], [-6.025, 8.447, 12.779], [-3.01, 4.277, 12.824], [-14.937, 16.872, 12.819], [0.001, 4.269, 12.82], [-14.938, 14.766, 12.991], [-11.87, 10.542, 12.987], [-14.892, 10.535, 12.992], [-8.931, 10.554, 12.876], [-6.05, 6.356, 12.973], [-8.99, 6.342, 12.877], [-3.036, 6.369, 12.99], [-0.002, 2.118, 12.984], [-2.986, 2.142, 12.989], [-13.423, 14.636, 14.951], [-10.255, 14.731, 14.989], [-19.348, 15.29, 15.001], [-13.5, 18.543, 15.007], [-22.64, 19.072, 14.996], [-19.454, 19.185, 14.957], [-27.626, 23.214, 15.079], [-23.23, 23.222, 15.105], [-12.369, 15.63, 18.193], [-11.553, 11.973, 18.01], [-16.736, 18.4, 18.088], [-16.077, 14.959, 18.256], [-21.264, 21.624, 18.003], [-20.467, 17.91, 18.166], [-25.74, 25.034, 17.987], [-25.032, 21.267, 17.972], [-13.798, 13.345, 20.514], [-10.063, 13.873, 20.514], [-18.279, 16.514, 20.514], [-14.544, 17.042, 20.514], [-22.76, 19.683, 20.514], [-19.026, 20.211, 20.514], [-27.242, 22.852, 20.514], [-23.507, 23.38, 20.514], [-12.304, 15.458, 23.129], [-11.557, 11.761, 23.129], [-16.785, 18.627, 23.129], [-16.038, 14.93, 23.129], [-21.267, 21.796, 23.129], [-20.52, 18.098, 23.129], [-25.748, 24.964, 23.129], [-25.001, 21.267, 23.129]]}, "work_of_adhesion_is_capped": "The calculated work to part is larger than the metal's own work of cohesion, so the work of adhesion is the latter. The work to part is the interface's, and a margin of under about 0.1 J/m² doesn't settle which would break first.", "notes_on_the_results": {"warnings": ["The first layer's atoms have moved sideways against one another by 1.1 Å in rms, so that layer has turned or rearranged under the rest of the film, and the results are for that structure. In PET-MAD this placing takes 2.68 J/m² to part, against a median of 2.66 for all 16."]}, "run_times": ["search of a film's placings with PET-MAD (140 atoms): 70 s on 16 vCPUs (AMD EPYC).", "r²SCAN+rVV10 relaxation of a slab, 6 runs (32 to 140 atoms): 87 to 1,131 s each on 16 vCPUs (AMD EPYC, Intel Xeon)."]}